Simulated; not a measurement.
{"formula": "C6H8AgIN2", "space_group": "P-1", "property": "infrared spectrum", "method": {"name": "r²SCAN+rVV10, from the harmonic vibrations at Γ and the Born charges, with the response to a field in r²SCAN", "program": "dft", "known_error": "In our tests of r²SCAN on 200 measured infrared and Raman lines of 41 crystals, half of the frequencies were within 1.6% and nine in ten within 7%, soft ones worst, but no intensity was compared with a measurement."}, "notes": ["By symmetry, the optical modes are 54Ag, seen in Raman spectra alone; and 51Au, seen in infrared spectra alone.", "Only a few kinds of bond are examined in naming a mode's motion, so it may also stretch others.", "The lines are at their harmonic, transverse frequencies. Stability away from Γ wasn't calculated. Intensities are areas, averaged over directions and for a mole of the formula as it's written. A relative one has the largest as 100, and is null where symmetry forbids the line. Only the main shares of the kinetic energy are given.", "Harmonic stretches of bonds to H lie several per cent above the real ones.", "The values leave out spin–orbit coupling.", "The remaining notes are on the crystal's structure and ground state.", "r²SCAN+rVV10 puts Cu's and Ag's filled d levels too high, so such a compound's gap is typically 0.6 to 1.1 eV too narrow, and can close."], "caution": "The crystal's structure or ground state is in some doubt; see the notes after the results.", "structure": {"cell": {"a": 4.496, "b": 9.459, "c": 10.604, "alpha": 111.92, "beta": 94.2, "gamma": 96.03}, "sites": [["Ag", "2i", 0.2349, 0.028, 0.4236], ["C", "2i", 0.1583, 0.2194, 0.1358], ["C", "2i", 0.3073, 0.3448, 0.2474], ["C", "2i", 0.3807, 0.6007, 0.9064], ["C", "2i", 0.4596, 0.7807, 0.1565], ["C", "2i", 0.4576, 0.563, 0.7745], ["C", "2i", 0.4592, 0.2709, -0.0126], ["N", "2i", 0.2308, 0.1821, 0.0085], ["N", "2i", 0.3325, 0.9263, 0.197], ["H", "2i", -0.0299, 0.1456, 0.1483], ["H", "2i", 0.1427, 0.9114, 0.1309], ["H", "2i", 0.1961, 0.5323, 0.9272], ["H", "2i", 0.238, 0.3694, 0.3482], ["H", "2i", 0.2956, 0.6935, 0.1671], ["H", "2i", 0.335, 0.4639, 0.6901], ["H", "2i", 0.3401, 0.2026, 0.7712], ["H", "2i", 0.4835, 1.0082, 0.187], ["I", "2i", 0.1854, 0.7631, 0.496]], "relaxed_in": "r²SCAN+rVV10", "starting_structure": "a measured one from the Crystallography Open Database"}, "values": {"infrared_active_lines": 51, "strongest_line_cm-1": 3290, "its_intensity_km_per_mol": 636, "total_intensity_km_per_mol": 1966, "highest_polar_longitudinal_frequency_cm-1": 3502, "lines": [{"frequency_cm-1": 31, "symmetry": "Ag", "relative_intensity": null, "raman_active": true, "kinetic_energy": "I 59%, Ag 17%, C 15%"}, {"frequency_cm-1": 41, "symmetry": "Au", "relative_intensity": 0, "raman_active": false, "kinetic_energy": "Ag 42%, C 34%"}, {"frequency_cm-1": 46, "symmetry": "Ag", "relative_intensity": null, "raman_active": true, "kinetic_energy": "Ag 48%, I 30%"}, {"frequency_cm-1": 51, "symmetry": "Au", "relative_intensity": 0, "raman_active": false, "kinetic_energy": "C 44%, Ag 28%, N 15%", "motion": "shifts C₆H₈N₂ groups"}, {"frequency_cm-1": 51, "symmetry": "Ag", "relative_intensity": null, "raman_active": true, "kinetic_energy": "I 41%, Ag 29%, C 18%"}, {"frequency_cm-1": 60, "symmetry": "Ag", "relative_intensity": null, "raman_active": true, "kinetic_energy": "C 41%, Ag 22%, I 17%", "motion": "shifts C₆H₈N₂ groups"}, {"frequency_cm-1": 61, "symmetry": "Au", "relative_intensity": 1, "raman_active": false, "kinetic_energy": "I 49%, C 21%, Ag 20%"}, {"frequency_cm-1": 73, "symmetry": "Au", "relative_intensity": 0, "raman_active": false, "kinetic_energy": "C 43%, I 22%"}, {"frequency_cm-1": 74, "symmetry": "Ag", "relative_intensity": null, "raman_active": true, "kinetic_energy": "C 55%, Ag 20%", "motion": "turns C₆H₈N₂ groups"}, {"frequency_cm-1": 81, "symmetry": "Ag", "relative_intensity": null, "raman_active": true, "kinetic_energy": "C 76%, H 16%", "motion": "turns C₆H₈N₂ groups"}, {"frequency_cm-1": 84, "symmetry": "Ag", "relative_intensity": null, "raman_active": true, "kinetic_energy": "Ag 36%, C 30%, I 24%"}, {"frequency_cm-1": 85, "symmetry": "Au", "relative_intensity": 2, "raman_active": false, "kinetic_energy": "I 44%, C 32%"}, {"frequency_cm-1": 91, "symmetry": "Ag", "relative_intensity": null, "raman_active": true, "kinetic_energy": "Ag 46%, C 21%, I 20%"}, {"frequency_cm-1": 93, "symmetry": "Au", "relative_intensity": 2, "raman_active": false, "kinetic_energy": "C 63%, N 19%", "motion": "turns C₆H₈N₂ groups"}, {"frequency_cm-1": 108, "symmetry": "Ag", "relative_intensity": null, "raman_active": true, "kinetic_energy": "C 35%, N 28%, I 19%"}, {"frequency_cm-1": 108, "symmetry": "Au", "relative_intensity": 0, "raman_active": false, "kinetic_energy": "C 38%, Ag 27%, I 20%"}, {"frequency_cm-1": 113, "symmetry": "Ag", "relative_intensity": null, "raman_active": true, "kinetic_energy": "I 55%, C 27%"}, {"frequency_cm-1": 125, "symmetry": "Au", "relative_intensity": 2, "raman_active": false, "kinetic_energy": "Ag 55%, I 35%"}, {"frequency_cm-1": 133, "symmetry": "Ag", "relative_intensity": null, "raman_active": true, "kinetic_energy": "Ag 52%, I 24%"}, {"frequency_cm-1": 144, "symmetry": "Ag", "relative_intensity": null, "raman_active": true, "kinetic_energy": "C 57%, N 21%, H 18%", "motion": "turns C₆H₈N₂ groups"}, {"frequency_cm-1": 151, "symmetry": "Au", "relative_intensity": 0, "raman_active": false, "kinetic_energy": "C 65%, H 17%, N 17%", "motion": "turns C₆H₈N₂ groups"}, {"frequency_cm-1": 181, "symmetry": "Au", "relative_intensity": 2, "raman_active": false, "kinetic_energy": "N 57%, H 33%", "motion": "bends C₆H₈N₂ groups"}, {"frequency_cm-1": 182, "symmetry": "Ag", "relative_intensity": null, "raman_active": true, "kinetic_energy": "N 57%, H 32%", "motion": "bends C₆H₈N₂ groups"}, {"frequency_cm-1": 244, "symmetry": "Au", "relative_intensity": 2, "raman_active": false, "kinetic_energy": "N 42%, C 39%, H 15%", "motion": "bends C₆H₈N₂ groups"}, {"frequency_cm-1": 245, "symmetry": "Ag", "relative_intensity": null, "raman_active": true, "kinetic_energy": "C 46%, N 34%, H 17%", "motion": "bends C₆H₈N₂ groups"}, {"frequency_cm-1": 341, "symmetry": "Ag", "relative_intensity": null, "raman_active": true, "kinetic_energy": "C 40%, H 33%, N 27%", "motion": "bends C₆H₈N₂ groups"}, {"frequency_cm-1": 342, "symmetry": "Au", "relative_intensity": 0, "raman_active": false, "kinetic_energy": "C 40%, H 33%, N 26%", "motion": "bends C₆H₈N₂ groups"}, {"frequency_cm-1": 399, "symmetry": "Ag", "relative_intensity": null, "raman_active": true, "kinetic_energy": "N 45%, C 32%, H 22%", "motion": "bends C₆H₈N₂ groups"}, {"frequency_cm-1": 401, "symmetry": "Au", "relative_intensity": 2, "raman_active": false, "kinetic_energy": "N 47%, C 32%, H 20%", "motion": "bends C₆H₈N₂ groups"}, {"frequency_cm-1": 414, "symmetry": "Ag", "relative_intensity": null, "raman_active": true, "kinetic_energy": "C 53%, N 25%, H 22%", "motion": "bends C₆H₈N₂ groups"}, {"frequency_cm-1": 414, "symmetry": "Au", "relative_intensity": 2, "raman_active": false, "kinetic_energy": "C 53%, N 24%, H 23%", "motion": "bends C₆H₈N₂ groups"}, {"frequency_cm-1": 517, "symmetry": "Au", "relative_intensity": 1, "raman_active": false, "kinetic_energy": "C 67%, H 23%", "motion": "bends C₆H₈N₂ groups"}, {"frequency_cm-1": 520, "symmetry": "Ag", "relative_intensity": null, "raman_active": true, "kinetic_energy": "C 68%, H 21%", "motion": "bends C₆H₈N₂ groups"}, {"frequency_cm-1": 586, "symmetry": "Au", "relative_intensity": 19, "raman_active": false, "kinetic_energy": "H 85%", "motion": "bends C₆H₈N₂ groups"}, {"frequency_cm-1": 586, "symmetry": "Ag", "relative_intensity": null, "raman_active": true, "kinetic_energy": "H 87%", "motion": "bends C₆H₈N₂ groups"}, {"frequency_cm-1": 617, "symmetry": "Au", "relative_intensity": 9, "raman_active": false, "kinetic_energy": "C 64%, H 22%", "motion": "bends C₆H₈N₂ groups"}, {"frequency_cm-1": 619, "symmetry": "Ag", "relative_intensity": null, "raman_active": true, "kinetic_energy": "C 64%, H 20%, N 16%", "motion": "bends C₆H₈N₂ groups"}, {"frequency_cm-1": 641, "symmetry": "Au", "relative_intensity": 2, "raman_active": false, "kinetic_energy": "C 73%, N 18%", "motion": "bends C₆H₈N₂ groups"}, {"frequency_cm-1": 644, "symmetry": "Ag", "relative_intensity": null, "raman_active": true, "kinetic_energy": "C 73%, N 16%", "motion": "bends C₆H₈N₂ groups"}, {"frequency_cm-1": 769, "symmetry": "Ag", "relative_intensity": null, "raman_active": true, "kinetic_energy": "H 54%, C 34%", "motion": "bends C₆H₈N₂ groups"}, {"frequency_cm-1": 772, "symmetry": "Au", "relative_intensity": 8, "raman_active": false, "kinetic_energy": "H 51%, C 37%", "motion": "bends C₆H₈N₂ groups"}, {"frequency_cm-1": 785, "symmetry": "Ag", "relative_intensity": null, "raman_active": true, "kinetic_energy": "C 55%, H 37%", "motion": "bends C₆H₈N₂ groups"}, {"frequency_cm-1": 785, "symmetry": "Au", "relative_intensity": 12, "raman_active": false, "kinetic_energy": "C 53%, H 39%", "motion": "bends C₆H₈N₂ groups"}, {"frequency_cm-1": 842, "symmetry": "Ag", "relative_intensity": null, "raman_active": true, "kinetic_energy": "C 68%, H 23%", "motion": "bends C₆H₈N₂ groups"}, {"frequency_cm-1": 844, "symmetry": "Au", "relative_intensity": 1, "raman_active": false, "kinetic_energy": "C 68%, H 22%", "motion": "bends C₆H₈N₂ groups"}, {"frequency_cm-1": 903, "symmetry": "Ag", "relative_intensity": null, "raman_active": true, "kinetic_energy": "H 73%, C 25%", "motion": "bends C₆H₈N₂ groups"}, {"frequency_cm-1": 905, "symmetry": "Au", "relative_intensity": 3, "raman_active": false, "kinetic_energy": "H 69%, C 28%", "motion": "bends C₆H₈N₂ groups"}, {"frequency_cm-1": 919, "symmetry": "Ag", "relative_intensity": null, "raman_active": true, "kinetic_energy": "H 65%, C 33%", "motion": "bends C₆H₈N₂ groups"}, {"frequency_cm-1": 921, "symmetry": "Au", "relative_intensity": 0, "raman_active": false, "kinetic_energy": "H 70%, C 29%", "motion": "bends C₆H₈N₂ groups"}, {"frequency_cm-1": 994, "symmetry": "Ag", "relative_intensity": null, "raman_active": true, "kinetic_energy": "H 71%, C 29%", "motion": "bends C₆H₈N₂ groups"}, {"frequency_cm-1": 996, "symmetry": "Au", "relative_intensity": 2, "raman_active": false, "kinetic_energy": "H 68%, C 29%", "motion": "bends C₆H₈N₂ groups"}, {"frequency_cm-1": 1005, "symmetry": "Au", "relative_intensity": 20, "raman_active": false, "kinetic_energy": "N 41%, C 36%, H 24%", "motion": "stretches C–N"}, {"frequency_cm-1": 1006, "symmetry": "Ag", "relative_intensity": null, "raman_active": true, "kinetic_energy": "N 43%, C 37%, H 20%", "motion": "stretches C–N"}, {"frequency_cm-1": 1015, "symmetry": "Au", "relative_intensity": 6, "raman_active": false, "kinetic_energy": "C 55%, N 37%", "motion": "bends C₆H₈N₂ groups"}, {"frequency_cm-1": 1016, "symmetry": "Ag", "relative_intensity": null, "raman_active": true, "kinetic_energy": "C 54%, N 37%", "motion": "bends C₆H₈N₂ groups"}, {"frequency_cm-1": 1026, "symmetry": "Ag", "relative_intensity": null, "raman_active": true, "kinetic_energy": "H 74%, C 25%", "motion": "bends C₆H₈N₂ groups"}, {"frequency_cm-1": 1027, "symmetry": "Au", "relative_intensity": 0, "raman_active": false, "kinetic_energy": "H 74%, C 25%", "motion": "bends C₆H₈N₂ groups"}, {"frequency_cm-1": 1068, "symmetry": "Ag", "relative_intensity": null, "raman_active": true, "kinetic_energy": "C 55%, H 40%"}, {"frequency_cm-1": 1068, "symmetry": "Au", "relative_intensity": 0, "raman_active": false, "kinetic_energy": "C 54%, H 41%"}, {"frequency_cm-1": 1099, "symmetry": "Au", "relative_intensity": 4, "raman_active": false, "kinetic_energy": "H 62%, C 31%", "motion": "bends C₆H₈N₂ groups"}, {"frequency_cm-1": 1100, "symmetry": "Ag", "relative_intensity": null, "raman_active": true, "kinetic_energy": "H 63%, C 31%", "motion": "bends C₆H₈N₂ groups"}, {"frequency_cm-1": 1132, "symmetry": "Au", "relative_intensity": 8, "raman_active": false, "kinetic_energy": "H 68%, C 23%", "motion": "bends C₆H₈N₂ groups"}, {"frequency_cm-1": 1134, "symmetry": "Ag", "relative_intensity": null, "raman_active": true, "kinetic_energy": "H 68%, C 23%", "motion": "bends C₆H₈N₂ groups"}, {"frequency_cm-1": 1171, "symmetry": "Au", "relative_intensity": 1, "raman_active": false, "kinetic_energy": "H 91%", "motion": "bends C₆H₈N₂ groups"}, {"frequency_cm-1": 1174, "symmetry": "Ag", "relative_intensity": null, "raman_active": true, "kinetic_energy": "H 90%", "motion": "bends C₆H₈N₂ groups"}, {"frequency_cm-1": 1181, "symmetry": "Ag", "relative_intensity": null, "raman_active": true, "kinetic_energy": "H 89%", "motion": "bends C₆H₈N₂ groups"}, {"frequency_cm-1": 1181, "symmetry": "Au", "relative_intensity": 3, "raman_active": false, "kinetic_energy": "H 88%", "motion": "bends C₆H₈N₂ groups"}, {"frequency_cm-1": 1244, "symmetry": "Au", "relative_intensity": 0, "raman_active": false, "kinetic_energy": "C 70%, H 29%"}, {"frequency_cm-1": 1245, "symmetry": "Ag", "relative_intensity": null, "raman_active": true, "kinetic_energy": "C 68%, H 31%"}, {"frequency_cm-1": 1306, "symmetry": "Au", "relative_intensity": 3, "raman_active": false, "kinetic_energy": "H 48%, N 28%, C 24%", "motion": "bends C₆H₈N₂ groups"}, {"frequency_cm-1": 1308, "symmetry": "Ag", "relative_intensity": null, "raman_active": true, "kinetic_energy": "H 43%, N 30%, C 27%"}, {"frequency_cm-1": 1323, "symmetry": "Ag", "relative_intensity": null, "raman_active": true, "kinetic_energy": "C 57%, H 39%"}, {"frequency_cm-1": 1326, "symmetry": "Au", "relative_intensity": 1, "raman_active": false, "kinetic_energy": "C 59%, H 34%"}, {"frequency_cm-1": 1364, "symmetry": "Ag", "relative_intensity": null, "raman_active": true, "kinetic_energy": "H 66%, C 30%", "motion": "bends C₆H₈N₂ groups"}, {"frequency_cm-1": 1365, "symmetry": "Au", "relative_intensity": 1, "raman_active": false, "kinetic_energy": "H 67%, C 30%", "motion": "bends C₆H₈N₂ groups"}, {"frequency_cm-1": 1402, "symmetry": "Au", "relative_intensity": 0, "raman_active": false, "kinetic_energy": "H 84%", "motion": "bends C₆H₈N₂ groups"}, {"frequency_cm-1": 1403, "symmetry": "Ag", "relative_intensity": null, "raman_active": true, "kinetic_energy": "H 84%", "motion": "bends C₆H₈N₂ groups"}, {"frequency_cm-1": 1459, "symmetry": "Ag", "relative_intensity": null, "raman_active": true, "kinetic_energy": "C 52%, H 43%"}, {"frequency_cm-1": 1459, "symmetry": "Au", "relative_intensity": 12, "raman_active": false, "kinetic_energy": "C 49%, H 47%"}, {"frequency_cm-1": 1464, "symmetry": "Au", "relative_intensity": 0, "raman_active": false, "kinetic_energy": "H 85%", "motion": "bends C₆H₈N₂ groups"}, {"frequency_cm-1": 1464, "symmetry": "Ag", "relative_intensity": null, "raman_active": true, "kinetic_energy": "H 90%", "motion": "bends C₆H₈N₂ groups"}, {"frequency_cm-1": 1491, "symmetry": "Ag", "relative_intensity": null, "raman_active": true, "kinetic_energy": "C 55%, H 37%"}, {"frequency_cm-1": 1494, "symmetry": "Au", "relative_intensity": 7, "raman_active": false, "kinetic_energy": "C 54%, H 39%"}, {"frequency_cm-1": 1599, "symmetry": "Au", "relative_intensity": 6, "raman_active": false, "kinetic_energy": "C 80%", "motion": "stretches C–C"}, {"frequency_cm-1": 1600, "symmetry": "Ag", "relative_intensity": null, "raman_active": true, "kinetic_energy": "C 79%", "motion": "stretches C–C"}, {"frequency_cm-1": 1617, "symmetry": "Ag", "relative_intensity": null, "raman_active": true, "kinetic_energy": "C 83%", "motion": "stretches C–C"}, {"frequency_cm-1": 1619, "symmetry": "Au", "relative_intensity": 17, "raman_active": false, "kinetic_energy": "C 84%", "motion": "stretches C–C"}, {"frequency_cm-1": 1644, "symmetry": "Ag", "relative_intensity": null, "raman_active": true, "kinetic_energy": "H 91%", "motion": "bends C₆H₈N₂ groups"}, {"frequency_cm-1": 1647, "symmetry": "Au", "relative_intensity": 11, "raman_active": false, "kinetic_energy": "H 93%", "motion": "bends C₆H₈N₂ groups"}, {"frequency_cm-1": 3000, "symmetry": "Ag", "relative_intensity": null, "raman_active": true, "kinetic_energy": "H 94%", "motion": "stretches C–H"}, {"frequency_cm-1": 3001, "symmetry": "Au", "relative_intensity": 4, "raman_active": false, "kinetic_energy": "H 94%", "motion": "stretches C–H"}, {"frequency_cm-1": 3079, "symmetry": "Au", "relative_intensity": 4, "raman_active": false, "kinetic_energy": "H 91%", "motion": "stretches C–H antisymmetrically"}, {"frequency_cm-1": 3079, "symmetry": "Ag", "relative_intensity": null, "raman_active": true, "kinetic_energy": "H 91%", "motion": "stretches C–H antisymmetrically"}, {"frequency_cm-1": 3125, "symmetry": "Au", "relative_intensity": 5, "raman_active": false, "kinetic_energy": "H 92%", "motion": "stretches C–H"}, {"frequency_cm-1": 3126, "symmetry": "Ag", "relative_intensity": null, "raman_active": true, "kinetic_energy": "H 92%", "motion": "stretches C–H"}, {"frequency_cm-1": 3150, "symmetry": "Au", "relative_intensity": 6, "raman_active": false, "kinetic_energy": "H 92%", "motion": "stretches C–H"}, {"frequency_cm-1": 3151, "symmetry": "Ag", "relative_intensity": null, "raman_active": true, "kinetic_energy": "H 92%", "motion": "stretches C–H"}, {"frequency_cm-1": 3162, "symmetry": "Au", "relative_intensity": 1, "raman_active": false, "kinetic_energy": "H 91%", "motion": "stretches C–H"}, {"frequency_cm-1": 3162, "symmetry": "Ag", "relative_intensity": null, "raman_active": true, "kinetic_energy": "H 91%", "motion": "stretches C–H"}, {"frequency_cm-1": 3184, "symmetry": "Ag", "relative_intensity": null, "raman_active": true, "kinetic_energy": "H 91%", "motion": "stretches C–H"}, {"frequency_cm-1": 3185, "symmetry": "Au", "relative_intensity": 0, "raman_active": false, "kinetic_energy": "H 91%", "motion": "stretches C–H"}, {"frequency_cm-1": 3290, "symmetry": "Au", "relative_intensity": 100, "raman_active": false, "kinetic_energy": "H 94%", "motion": "stretches N–H"}, {"frequency_cm-1": 3290, "symmetry": "Ag", "relative_intensity": null, "raman_active": true, "kinetic_energy": "H 94%", "motion": "stretches N–H"}, {"frequency_cm-1": 3501, "symmetry": "Ag", "relative_intensity": null, "raman_active": true, "kinetic_energy": "H 93%", "motion": "stretches N–H"}, {"frequency_cm-1": 3501, "symmetry": "Au", "relative_intensity": 11, "raman_active": false, "kinetic_energy": "H 93%", "motion": "stretches N–H"}]}, "ground_state": {"method": "r²SCAN+rVV10", "program": "dft", "energy_above_hull_meV_per_atom": 175, "magnetic_order": "none"}, "notes_on_the_results": {"notes": ["The Born charges, as means over directions and each element's atoms, are 1.03 for Ag, 0.09 for C, −0.82 for N, 0.13 for H and −1.02 for I. A line's dipole needn't follow from the mean Born charges, since their principal values run from −0.60 to 0.77 for C, from −1.41 to −0.44 for N, from −0.16 to 0.85 for H and from −1.27 to −0.70 for I.", "The remaining notes are on the crystal's structure and ground state.", "The crystal's relaxation moved far from the starting structure.", "Its volume ends 7% smaller and its cell's b ends 8% shorter than in the measured structure from which it began. The calculation leaves out thermal and zero-point expansion."]}, "run_times": {"this_property": ["r²SCAN+rVV10 finite-difference Γ-point phonons with their ground state (36 atoms, 48 k-points): 54 min on 16 vCPUs (Intel Xeon).", "r²SCAN DFPT permittivity and Born charges with their ground state (36 atoms, 48 k-points, further k-points of its own for the field's response): 61 s on 16 vCPUs (Intel Xeon).", "Together these used 15 vCPU-hours."]}}